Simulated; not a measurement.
{"formula": "Rb2NpI5Cl", "space_group": "I4mm", "property": "magnetic ground state among collinear orders", "method": {"name": "r²SCAN+U (U = 1 eV on Np)", "program": "dft", "known_error": "Our tests don't give its error for the magnetic order of a compound of Np or Pu, and it can choose the wrong order, or give one to a crystal that really has none."}, "notes": ["The moments are spins alone, and a site's is that within a sphere whose radius is about 0.4 of its atom's shortest bond.", "A label such as I1 counts that element's sites, in the structure's order.", "The values with spin–orbit coupling rest on a further run, with no atom moved and the spins started along c. All the others leave it out. A small change in an actinide's spin doesn't show that the coupling matters little.", "The moments on neptunium are the spins alone, without the orbital moment, which opposes the spin and is usually as large or larger. The real moments on neptunium, and their order, may be quite different, or they may vanish.", "With spin–orbit coupling a gap in r²SCAN+U is usually too narrow, so it needn't be nearer the real one than the gap without."], "caution": "Some of these results are doubtful; see the notes after them.", "structure": {"cell": {"a": 8.489, "c": 11.237}, "sites": [["Rb", "4b", 0, 0.5, 0], ["Np", "2a", 0, 0, 0.2453], ["I", "2a", 0, 0, 0.51], ["I", "8c", 0.2509, 0.2509, 0.2524], ["Cl", "2a", 0, 0, 0.0169]], "relaxed_in": "r²SCAN+U (U = 1 eV on Np)", "starting_structure": "a calculated one from the Alexandria database"}, "values": {"magnetic_order": "antiferromagnetic", "kind_of_order_is_decided_in_this_method": true, "net_moment_μB_per_formula_unit": 0.0, "site_moments_μB": {"Np": [2.97, -2.97], "I1": [0.05, -0.05], "I2": [0.04, -0.04], "Cl": [0.03, -0.03]}, "with_spin_orbit": {"sizes_of_spin_moments_μB": {"Np": 2.82}}, "without_it_on_the_same_k_points": {"sizes_of_spin_moments_μB": {"Np": 2.97}}, "list_of_orders": [{"order": "the ground state's order (spins opposed in all of the Np–Np pairs at 8.22 Å)", "energy_meV_per_magnetic_atom": -1.7}, {"order": "spins opposed in half of the Np–Np pairs at 8.22 Å", "energy_meV_per_magnetic_atom": -1.6}, {"order": "parallel spins", "energy_meV_per_magnetic_atom": 0}, {"order": "no moments", "energy_meV_per_magnetic_atom": 2744}]}, "ground_state": {"method": "r²SCAN+U", "program": "dft", "energy_above_hull_meV_per_atom": 41}, "notes_on_the_results": {"notes": ["By their coarse meshes of k-points, the list's energies can be several meV off.", "Spins are opposed in all of the Np–Np pairs at 8.22 Å and in none at 8.49 Å. The spins form alternating (001) layers, 5.6 Å apart. With its spins parallel, the net moment is 3.00 μB per formula unit, which counts the spin outside the spheres too. The spins lie 8.2 Å or more apart and hardly couple, so they would be paramagnetic at all but the lowest temperatures.", "This is the lowest state found from four collinear starts. The list's distances and energies, per Np, are from rougher runs with fewer k-points, on the structure relaxed from parallel spins. With the full k-points, and relaxed only where that promised a gain, this state lies 1.6 meV per Np below parallel spins. Relaxing this order promised next to no gain, so its structure is the one to which the parallel start relaxed. In the list, the state at +2744 is a metal.", "The electrons with a U may settle in several states, and this is the lowest that a search found in this cell. A run that starts from free atoms' orbitals, with high parallel spins, ends instead in another insulating state. That lies 84 meV per atom above the lowest state that a search of the orbitals finds, with both on a starting guess that a learned potential had relaxed and DFT hadn't."]}}